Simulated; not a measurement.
{"material": "amorphous Hf₅₀Zr₃₄Al₁₆ oxynitride with 23% N", "family": "amorphous high-κ oxides", "design": {"base": "Hf", "second": "Al", "second_percent": 16, "third": "Zr", "third_percent": 34, "fourth": null, "fourth_percent": 0, "nitrogen": 23}, "nominal_atomic_percent": {"Al": 5.88, "Hf": 18.37, "N": 14.55, "O": 48.71, "Zr": 12.49}, "method": "One cell of this glass, which learned potentials quenched from the melt and DFT then relaxed. One cell's values scatter about the glass's. Springs kept the hot anions from pairing. So fast a quench leaves more disorder than a real glass has, and the composition may really crystallise or unmix. VASP then calculated the cells in r²SCAN+rVV10 at one k-point, without spin. A cell counts as relaxed if no force is over 0.15 eV/Å. A learned potential proposes how the ions follow a strain or a field, and directions in which it slides are pinned. That can leave one cell's modulus a fifth too high. The moduli are Voigt's averages, an upper bound. Neighbours are counted within 1.32 times the cation's usual distance to its three nearest anions, and their means are over the cations. The mean bond length averages each kind of bond's median. The formation energy is from the elements' crystals and molecules, whose runs had their own cutoff and k-meshes, with no correction. The electrons' responses are plain r²SCAN's. The spectrum is of independent electrons on a finer mesh, with the empty bands raised by HSE06's shift. Tauc's line is fitted where α is 30,000 to 200,000 per cm, and no gap is given where it ends well below the cells' lowest transitions. The index is at 633 nm, from ε∞ in a finite field, with that spectrum's dispersion.", "check_against_measurements": {"summary": "Against measurements on dense films and bulk glasses of oxides and oxynitrides, this method's mean error, and its root-mean-square error in a change, were: density 1% low and 5% (45 cases); Young's modulus 18% low and 21% (29 cases); index 1% high and 3% (34 cases); dielectric constant κ 3% low and 37% (76 cases); Tauc gap 13% low and 23% (31 cases, and 1 with no value). Over amorphous materials of all sorts, they were 1% high and 2% for 50 bond lengths, and 1% high and 13% for 53 coordination numbers. No formation energy or thermal conductivity was compared.", "properties": {"density": {"bar": "met", "least_change_taken_as_resolved": "12%"}, "Young's modulus": {"bar": "missed, with an error in a change of 21% (23% among films), against a bar of 11% and 64% for predicting no change", "least_change_taken_as_resolved": "26%"}, "refractive index": {"bar": "missed, with an error in a change of 4.1% among films, against a bar of 3.5% and 19% for predicting no change", "least_change_taken_as_resolved": "7%"}, "dielectric constant κ": {"bar": "missed, with an error in a change of 37% (45% among films), against a bar of 15% and 90% for predicting no change", "least_change_taken_as_resolved": "57%"}, "Tauc gap": {"bar": "missed, with an error in a change of 23%, against a bar of 9% and 39% for predicting no change", "least_change_taken_as_resolved": "26%"}, "mean bond length": {"bar": "missed, with an error in a change of 2.7% among films, against a bar of 2% and 22% for predicting no change", "least_change_taken_as_resolved": "4%"}, "mean coordination number": {"bar": "missed, with an error in a change of 13% (15% among films), against a bar of 10% and 69% for predicting no change", "least_change_taken_as_resolved": "17%"}}}, "known_limit": "In the comparison with measurements, five of nine films with much La or Zr had a calculated κ of 1.6 to 1.8 times the measured one, though two of LaLuO₃ had a third too little. So a rise in κ that comes from adding either may not be real.", "atoms_in_the_cell": {"Al": 6, "Hf": 17, "N": 14, "O": 46, "Zr": 12}, "density_g_per_cm3": 7.318, "youngs_modulus_gpa": 174.973, "mean_coordination": 5.743, "mean_bond_length_angstrom": 2.093, "formation_energy_ev_per_atom": -3.143, "bulk_modulus_gpa": 161.182, "shear_modulus_gpa": 66.324, "failures": [], "structure_from_the_learned_potential": {"cubic_cell_side_angstrom": 10.56, "positions_angstrom": {"Al": [[7.219, 2.842, 2.687], [8.265, 3.961, 5.674], [0.508, 5.442, 6.721], [6.257, 8.873, 7.384], [8.702, 0.405, 7.868], [9.82, 3.803, 1.326]], "Hf": [[0.38, 4.962, 3.733], [0.179, 5.948, 9.577], [2.769, 4.525, 8.718], [1.008, 0.092, 9.281], [9.77, 1.552, 4.132], [3.882, 9.637, 10.187], [10.559, 9.425, 6.343], [0.29, 8.123, 1.958], [4.027, 2.999, 3.925], [2.381, 7.591, 4.387], [5.442, 4.192, 7.072], [8.504, 8.456, 9.59], [1.444, 2.229, 6.528], [7.975, 8.786, 3.989], [3.115, 7.614, 7.635], [5.834, 6.441, 9.317], [9.67, 3.015, 8.82]], "N": [[6.536, 7.387, 3.232], [1.354, 6.514, 2.679], [4.904, 0.669, 9.189], [4.003, 6.827, 3.322], [0.276, 1.805, 10.432], [9.936, 9.492, 8.303], [7.325, 7.367, 8.215], [8.06, 2.623, 4.464], [9.077, 7.751, 2.654], [4.289, 5.783, 7.992], [9.552, 4.491, 10.256], [3.087, 1.682, 5.243], [0.906, 3.888, 7.783], [6.892, 5.224, 5.922]], "O": [[3.737, 4.106, 2.165], [6.756, 8.038, 5.77], [9.856, 6.334, 7.762], [10.368, 1.34, 7.668], [2.257, 0.755, 7.761], [2.322, 8.939, 9.019], [1.086, 9.047, 3.614], [6.398, 2.159, 1.026], [3.407, 3.267, 10.271], [0.401, 9.712, 0.63], [8.936, 10.519, 3.221], [1.693, 6.253, 7.973], [8.213, 9.967, 0.373], [5.877, 2.274, 6.542], [8.221, 1.561, 9.204], [8.535, 3.516, 7.318], [8.45, 0.257, 6.019], [6.338, 10.041, 3.751], [9.346, 8.149, 5.471], [3.494, 8.172, 1.069], [4.012, 7.528, 5.836], [6.687, 4.452, 2.078], [10.031, 7.442, 0.024], [3.579, 9.427, 3.842], [3.604, 3.131, 7.491], [4.885, 5.849, 0.458], [9.615, 5.191, 5.449], [2.572, 0.493, 0.107], [0.597, 0.552, 5.328], [1.723, 8.496, 6.278], [6.094, 4.337, 9.218], [0.896, 3.75, 2.047], [7.295, 9.914, 8.449], [4.882, 8.353, 8.622], [5.754, 2.187, 3.611], [5.481, 10.259, 6.463], [3.213, 1.568, 2.54], [7.238, 7.175, 0.216], [4.48, 4.537, 5.185], [0.654, 1.141, 2.63], [8.886, 2.412, 1.987], [1.495, 5.869, 5.274], [5.525, 9.798, 0.881], [9.272, 4.986, 2.59], [0.536, 3.101, 4.788], [1.98, 5.542, 10.413]], "Zr": [[5.415, 6.466, 4.823], [4.99, 8.723, 2.59], [6.609, 0.642, 10.235], [6.65, 0.967, 5.125], [2.076, 2.313, 1.029], [8.238, 6.69, 6.541], [5.279, 3.826, 0.55], [3.135, 6.118, 1.614], [7.747, 6.341, 1.962], [9.697, 0.591, 1.192], [2.231, 0.351, 3.843], [4.285, 1.112, 7.347]]}}, "structure_relaxed_by_dft": {"cubic_cell_side_angstrom": 10.582, "positions_angstrom": {"Al": [[7.233, 2.851, 2.688], [8.279, 3.97, 5.682], [0.509, 5.446, 6.731], [6.266, 8.893, 7.411], [8.715, 0.387, 7.893], [9.84, 3.823, 1.331]], "Hf": [[0.37, 4.984, 3.737], [0.194, 5.964, 9.594], [2.778, 4.529, 8.731], [1.01, 0.072, 9.297], [9.808, 1.583, 4.1], [3.883, 9.652, 10.208], [10.57, 9.472, 6.351], [0.285, 8.142, 1.968], [4.045, 3.023, 3.929], [2.374, 7.615, 4.394], [5.468, 4.195, 7.103], [8.526, 8.465, 9.634], [1.426, 2.215, 6.53], [8.002, 8.819, 4.011], [3.116, 7.625, 7.646], [5.848, 6.456, 9.334], [9.688, 3.006, 8.828]], "N": [[6.558, 7.412, 3.258], [1.362, 6.541, 2.691], [4.903, 0.648, 9.208], [4.018, 6.86, 3.336], [0.278, 1.792, 10.432], [9.958, 9.494, 8.325], [7.347, 7.384, 8.248], [8.081, 2.634, 4.457], [9.096, 7.76, 2.678], [4.291, 5.801, 8.005], [9.591, 4.49, 10.265], [3.094, 1.702, 5.26], [0.916, 3.879, 7.78], [6.911, 5.244, 5.938]], "O": [[3.768, 4.132, 2.179], [6.779, 8.063, 5.806], [9.881, 6.328, 7.785], [10.387, 1.314, 7.674], [2.261, 0.77, 7.78], [2.327, 8.951, 9.038], [1.082, 9.078, 3.613], [6.419, 2.174, 1.024], [3.403, 3.272, 10.306], [0.382, 9.727, 0.615], [8.976, 10.538, 3.228], [1.698, 6.257, 7.983], [8.219, 9.984, 0.382], [5.891, 2.276, 6.55], [8.249, 1.547, 9.224], [8.538, 3.494, 7.321], [8.462, 0.239, 6.04], [6.359, 10.07, 3.758], [9.371, 8.176, 5.491], [3.511, 8.183, 1.069], [4.008, 7.561, 5.847], [6.702, 4.462, 2.088], [10.048, 7.434, 0.043], [3.585, 9.459, 3.839], [3.657, 3.139, 7.541], [4.915, 5.861, 0.466], [9.633, 5.197, 5.464], [2.576, 0.479, 0.124], [0.598, 0.57, 5.313], [1.71, 8.526, 6.291], [6.098, 4.356, 9.228], [0.895, 3.763, 2.057], [7.311, 9.923, 8.482], [4.891, 8.356, 8.634], [5.773, 2.196, 3.627], [5.502, 10.283, 6.49], [3.218, 1.594, 2.563], [7.246, 7.195, 0.222], [4.503, 4.547, 5.2], [0.665, 1.141, 2.6], [8.92, 2.423, 1.997], [1.482, 5.899, 5.283], [5.534, 9.819, 0.874], [9.288, 4.998, 2.589], [0.536, 3.116, 4.784], [1.994, 5.553, 10.426]], "Zr": [[5.416, 6.494, 4.858], [5.009, 8.755, 2.601], [6.611, 0.636, 10.253], [6.672, 0.977, 5.145], [2.059, 2.299, 1.029], [8.262, 6.713, 6.57], [5.279, 3.834, 0.55], [3.152, 6.138, 1.623], [7.749, 6.355, 1.973], [9.707, 0.59, 1.182], [2.24, 0.358, 3.845], [4.286, 1.112, 7.352]]}}, "run_times": ["melt and quench on the learned potential PET-MAD-S 1.6 (with VASP's single points, to correct its pressure), 6 runs (95 to 101 atoms): 4,795 to 7,628 s each on 4 vCPUs (AMD EPYC).", "r²SCAN+rVV10 relaxation in VASP, 6 runs (95 to 101 atoms): 378 to 895 s each on 16 vCPUs (AMD EPYC).", "r²SCAN response to a field in VASP, 4 runs (98 to 101 atoms): 1,254 to 1,779 s each on 16 vCPUs (AMD EPYC, Intel Xeon).", "r²SCAN+rVV10 force constants in VASP, 4 runs (98 to 101 atoms): 670 to 908 s each on 16 vCPUs (AMD EPYC).", "r²SCAN+rVV10 elastic constants in VASP, 6 runs (95 to 101 atoms): 739 to 1,843 s each on 16 vCPUs (AMD EPYC, Intel Xeon).", "HSE06 levels in VASP, 4 runs (98 to 101 atoms): 223 to 368 s each on 16 vCPUs (AMD EPYC, Intel Xeon).", "r²SCAN optical spectrum in VASP, 4 runs (98 to 101 atoms): 653 to 1,394 s each on 16 vCPUs (AMD EPYC)."]}